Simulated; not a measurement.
{"formula": "Zn2Si2SbAs3", "space_group": "C2", "property": "piezoelectric response", "method": {"name": "r²SCAN, from the Berry phases and stresses of strained cells, the Born charges and the vibrations at Γ, at 0 K", "program": "dft", "known_error": "In our tests of r²SCAN on three crystals like wurtzite, d₃₃ was 2 to 20% from the measured one, and a soft crystal's coefficients, or those whose electrons' and atoms' parts largely cancel, can be much further off."}, "notes": ["The coefficients are the independent ones of one domain, in Voigt's notation, with x along a and y in the plane of a and b. e is for a held strain, and d for a free crystal.", "The values leave out spin–orbit coupling."], "caution": "Some of these results are doubtful; see the notes after them.", "structure": {"cell": {"a": 12.498, "b": 5.71, "c": 5.738, "beta": 116.67}, "sites": [["Zn", "4c", 0.1306, 0, 0.8673], ["Si", "4c", 0.1291, 0.5255, 0.3906], ["Sb", "2a", 0, 0.2702, 0], ["As", "2b", 0, 0.755, 0.5], ["As", "4c", 0.2499, 0.2658, 0.7359]], "relaxed_in": "r²SCAN", "starting_structure": "a calculated one, made by putting other elements into a structure from the Materials Project or the Crystallography Open Database and relaxing it with the learned potential PET-OMat"}, "values": {"largest_longitudinal_e_C_per_m2": 0.13, "largest_longitudinal_d_pC_per_N": 1.1, "largest_shear_d_pC_per_N": 3.0, "size_of_hydrostatic_d_pC_per_N": 0.0, "largest_longitudinal_g_mV_m_per_N": 9.2, "largest_thickness_coupling_k2_percent": 0.1, "largest_shear_thickness_coupling_k2_percent": 0.2, "largest_clamped_film_e31f_C_per_m2": 0.17, "largest_harvesting_figure_GPa": 0.2, "e_C_per_m2": {"e14": 0.13, "e16": -0.1, "e21": -0.04, "e22": -0.01, "e23": 0.06, "e25": 0.05, "e34": 0.08, "e36": 0.03}, "d_pC_per_N": {"d14": 2.3, "d16": -1.7, "d21": -0.3, "d22": -0.2, "d23": 0.5, "d25": 1.1, "d34": 1.4, "d36": 0.5}, "elastic_constants_GPa": {"C11": 130, "C12": 50.1, "C13": 33.5, "C22": 113, "C23": 49.8, "C33": 129, "C44": 55.3, "C55": 39.6, "C66": 57.5, "C15": -14.8, "C25": 2.1, "C35": 12.4, "C46": 0.7}}, "ground_state": {"method": "r²SCAN", "program": "dft", "energy_above_hull_meV_per_atom": 32, "magnetic_order": "none"}, "notes_on_the_results": {"notes": ["The longitudinal e is largest in size along (x, y, z) = (−0.76, 0.58, 0.29), at −0.13 C/m². Of that, −0.71 comes from the electrons with the atoms held, and +0.58 from the atoms' shifts.", "A plate's most nearly longitudinal thickness vibration has a coupling k² of up to 0.1%, with the plate's normal along (x, y, z) = (−0.75, 0.59, 0.30). Along it, the static permittivity with the cell held is 13.8, and the stiffness against stretching is 147 GPa. A shear thickness vibration's k² is up to 0.2%, with the normal along (x, y, z) = (−0.93, 0.00, 0.36). Its motion is along (x, y, z) = (0.00, 1.00, 0.00), with an e of 0.13 C/m² in size and a stiffness at zero field of 56.7 GPa. The static permittivity along that normal is 13.9.", "In a film that its substrate holds in the plane, the transverse coefficient e₃₁,f, which is the charge on its faces for a stretch in the plane, is up to 0.17 C/m² in size, with the film's normal along (x, y, z) = (0.91, 0.00, 0.41). With that normal, e₃₁,f is −0.17 C/m² for a stretch along (x, y, z) = (0.29, 0.71, −0.64), against +0.17 for one across that. Of the −0.17, −0.62 comes from the electrons with the atoms held, and +0.45 from the atoms' shifts. The harvesting figure e₃₁,f²/ε is up to 0.2 GPa, with the normal along (x, y, z) = (0.90, 0.04, 0.43), where the film's relative permittivity is 13.7.", "In size, the largest longitudinal d is 1.1 pC/N, along (x, y, z) = (−0.74, 0.60, 0.31). The largest voltage coefficient g of a plate with electrodes on its faces, which is d over the free crystal's permittivity, both along its normal, is 9.2 mV m/N, along (x, y, z) = (−0.74, 0.60, 0.31). The largest shear coefficient of any cut is 3.0 pC/N in size, with the field along (x, y, z) = (0.91, 0.00, 0.41), and the shear in the plane normal to the field. The hydrostatic coefficient, which is the polarisation that an equal pressure on all sides gives, is 0.0 pC/N in size. For a field along the polar axis, in whichever sense gives the larger result, the least of the three principal strain coefficients is −0.6 pC/N. That is no further from zero than its error of 0.8 pC/N, so its sign isn't settled.", "The electrons' and the atoms' parts largely cancel, so e and the figures that follow from it are rough.", "The remaining notes are on the crystal's structure and ground state.", "Without spin–orbit coupling, a narrow gap in r²SCAN of a compound of Sb, Te, Hg or Tl can be too wide as well as too narrow."]}, "run_times": {"this_property": ["r²SCAN DFPT Γ-point phonons, permittivity and Born charges with their ground state (8 atoms, 128 k-points, 432-point k-mesh for the density and further k-points of its own for the field's response): 4.8 min on 16 vCPUs (AMD EPYC).", "r²SCAN single point with Berry-phase polarisation, 9 runs (8 atoms, 6×6×6 k-mesh): 52 to 81 s each on 4 vCPUs (AMD EPYC), summing to 10 min.", "Together these used 1.9 vCPU-hours."]}}